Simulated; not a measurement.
{"formula": "Au2(Se2O5)(SeO3)2", "space_group": "C2/c", "property": "relaxed structure and formation energy", "method": {"name": "r²SCAN", "program": "dft", "known_error": "On oxides and halides in our tests, it missed measured formation enthalpies by 0.07 eV per atom and volumes by 1% on average. Its competing phases and elements may have used any of our builds. Put on one zero, their energies agreed within 0.13 meV per atom in nine of ten, but about one magnetic run in fifty ended in another state."}, "notes": ["A learned potential took the relaxation's first steps, and DFT finished it. No distortion of lower symmetry was looked for, except any that an order of spins or orbitals brings, so the crystal may be unstable against one.", "The values with spin–orbit coupling rest on a further run, with no atom moved. All the others leave it out.", "The hull is built from a list of measured and predicted phases of these elements, in the same method. Most of those were relaxed by a learned potential and then loosely by DFT, which in a few left the potential's cell as it was.", "In our tests the cohesive energies of 22 transition metals missed by 0.4 eV per atom on average, and a compound carries its elements' errors in proportion.", "A label such as Au1 counts that element's sites, in the structure's order.", "The formation energy is relative to fcc Au, trigonal Se and O₂ molecules.", "Our list of phases has no other structure of this formula, so none was compared.", "In our tests on compounds of Rh, Ir, Pd, Pt or Au with oxygen or a halogen, the gap in r²SCAN was typically 30 to 50% narrower than HSE06's, which may itself be too wide."], "values": {"formation_energy_eV_per_atom": -0.575, "energy_above_hull_meV_per_atom": 0, "cohesive_energy_eV_per_atom": 3.41, "band_gap_eV": 1.94, "gap_is_direct": false, "least_direct_gap_eV": 2.16, "density_g_per_cm3": 5.65, "volume_Å3_per_atom": 15.32, "magnetic_order": "none", "formation_energy_with_spin_orbit_eV_per_atom": -0.584, "band_gap_with_spin_orbit_eV": 1.99, "least_direct_gap_with_spin_orbit_eV": 2.15, "dimensions_of_bonding": 3, "is_polar": false, "nearest_neighbours_Å": {"Se–O": 1.63, "Au–O": 1.98}, "neighbours": {"Au1 and Au2": "4 O at 1.98 to 2.02 Å [AuO₄ square]", "Se1 and Se2": "3 O at 1.63 to 1.84 Å [SeO₃ trigonal pyramid]", "O1": "2 Se at 1.84 Å (116° apart)", "O2, O3, O5 and O6": "1 Se at 1.72 to 1.75 Å and 1 Au at 1.98 to 2.02 Å (Se–O–Au 116 to 124°)", "O4": "1 Se at 1.63 Å"}, "lowest_mixture_of_other_formulas": [{"formula": "Au2O(SeO3)2", "space_group": "Pba2", "share_of_atoms": 0.647, "formation_energy_eV_per_atom": -0.475, "structure_is_from": "the Materials Project"}, {"formula": "SeO2", "space_group": "P4_2/mbc", "share_of_atoms": 0.353, "formation_energy_eV_per_atom": -0.705, "structure_is_from": "the Materials Project"}], "energy_above_that_mixture_meV_per_atom": -19}, "measured": ["Measured at an unlisted temperature: a = 20.344 Å, b = 4.130 Å, c = 13.254 Å and β = 115.88° (Zeitschrift für Naturforschung B 36, 1050, 1981; COD 7209411). The relaxed volume is 4.0% larger. In the measured cell, the relaxed fractional coordinates put every atom within 0.06 Å of its measured place.", "Measured: volume 14.73 Å³/atom (diffraction)."], "structure": {"cell": {"a": 20.503, "b": 4.189, "c": 13.412, "beta": 115.25}, "sites": [["Au", "4a", 0, 0, 0], ["Au", "4c", 0.25, 0.25, 0], ["Se", "8f", 0.0757, 0.2509, 0.2486], ["Se", "8f", 0.1675, 0.2377, 0.5877], ["O", "4e", 0, 0.0173, 0.25], ["O", "8f", 0.0342, 0.3575, 0.1096], ["O", "8f", 0.0966, 0.0102, 0.499], ["O", "8f", 0.1285, 0.0451, 0.7537], ["O", "8f", 0.1772, 0.4122, 0.4777], ["O", "8f", 0.2337, 0.0501, 0.1243]], "relaxed_in": "r²SCAN", "before_relaxation": {"source": "a measured one from the Crystallography Open Database", "space_group": "C2/c", "cell": {"a": 20.344, "b": 4.13, "c": 13.254, "beta": 115.88}, "sites": [["Au", "4a", 0, 0, 0], ["Au", "4c", 0.25, 0.25, 0], ["Se", "8f", 0.0761, 0.2547, 0.2514], ["Se", "8f", 0.1686, 0.236, 0.5902], ["O", "4e", 0, 0.0185, 0.25], ["O", "8f", 0.0344, 0.3644, 0.1101], ["O", "8f", 0.0976, 0.0046, 0.5011], ["O", "8f", 0.1301, 0.0432, 0.7574], ["O", "8f", 0.1778, 0.4069, 0.4779], ["O", "8f", 0.2361, 0.0544, 0.1284]]}}, "notes_on_the_results": {"notes": ["Through its 4 O, each Au shares corners with 4 Se. Through its 3 O, Se1 shares corners with 1 Au and 1 Se (Se–O–Se 116°). Through its 3 O, Se2 shares corners with 3 Au.", "The relaxed crystal is itself among the listed phases, one from the Materials Project, and the Materials Project or the COD lists a sample in its space group.", "No moments survive from a start with parallel spins.", "The band gap is indirect, from a point near k = (0.84, 0.46, 0.1) to Γ. The least direct gap lies at Γ. Here k is in the reciprocal axes of the conventional cell."]}, "run_times": {"relaxation_and_ground_state": ["The learned potential PET-MAD, first guess at the structure, which DFT may not use (34 atoms): 15 s on 4 vCPUs (Intel Xeon).", "r²SCAN single point, 2 runs (34 atoms): 12 s (24 k-points, spin-polarised) and 18 s (81 k-points) on 16 vCPUs (AMD EPYC).", "r²SCAN single point (34 atoms, 15 k-points): 15 s on 4 vCPUs (AMD EPYC).", "r²SCAN relaxation (34 atoms, 24 k-points, 8 steps): 20 s on 16 vCPUs (AMD EPYC).", "r²SCAN single point with band energies, 2 runs (34 atoms, 24 k-points): 13 s (bands at 20 k-points) and 23 s (bands at 64 k-points) on 16 vCPUs (AMD EPYC).", "r²SCAN+SOC single point with band energies (34 atoms, 15 k-points, bands at 12 k-points): 36 s on 16 vCPUs (AMD EPYC).", "Together these used 35 vCPU-minutes."]}}